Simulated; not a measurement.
{"formula": "Mg2NiSn2", "space_group": "C2/m", "property": "electric field gradients and quadrupole couplings", "method": {"name": "r²SCAN", "program": "our DFT code", "known_error": "In our tests on 74 crystals, 83 quadrupole couplings of various elements lay typically 10% from the measured ones, and within 25% four times in five, though small ones can be far off."}, "notes": ["The gradients are for atoms at rest. Vzz is the tensor's principal value of largest size. A coupling is the size of eQVzz/h, for the isotope's tabulated quadrupole moment Q (Stone, IAEA, INDC(NDS)-0833, 2021). A site's number counts its element's sites in the structure's order.", "Spin–orbit coupling is left out, which can move the gradients at and beside Sn. In our tests it moved some heavy elements' by next to nothing, and Bi's in Bi₂Se₃ by over half.", "The gradient at Ni is less sure than the known error says. In our repeats of gradients over 0.3 × 10²¹ V/m² that passed our other checks, our DFT code's and VASP's sizes differed by over a quarter at 17 of 48 sites of Ni and 12 of 44 of Ir, against 4% of all others.", "The remaining notes are on the crystal's structure and ground state.", "r²SCAN puts grey tin, the reference for Sn, about 0.1 eV per atom too far below white tin, the metal (against the real difference in Mehl et al., arXiv:2010.07168). So a metal's formation energy can be about 0.1 eV too high for each Sn atom, as our fit to measured intermetallics also finds, with a wide scatter. That changes its energy above the hull only where elemental Sn is a competing phase."], "caution": "Some of these results are doubtful; see the notes after them.", "values": {"sites": {"Mg1": {"Vzz_1e21_V_per_m2": -1.58, "asymmetry": 0.76, "Vzz_axis": "along a (towards a neighbouring Ni)", "isotope": "25Mg", "quadrupole_coupling_size_MHz": 7.63, "highest_NQR_line_MHz": 2.1}, "Mg2": {"Vzz_1e21_V_per_m2": 0.62, "asymmetry": 0.02, "Vzz_axis": "towards a neighbouring Sn", "isotope": "25Mg", "quadrupole_coupling_size_MHz": 2.99, "highest_NQR_line_MHz": 0.896}, "Ni": {"Vzz_1e21_V_per_m2": -2.16, "asymmetry": 0.05, "isotope": "61Ni", "quadrupole_coupling_size_MHz": 8.47, "highest_NQR_line_MHz": 4.24}, "Sn1": {"Vzz_1e21_V_per_m2": -17.4, "asymmetry": 0.28}, "Sn2": {"Vzz_1e21_V_per_m2": 15.3, "asymmetry": 0.63}}}, "structure": {"cell": {"a": 9.848, "b": 4.133, "c": 10.233, "beta": 98.2}, "sites": [["Mg", "4i", 0.0873, 0, 0.1846], ["Mg", "4i", 0.4043, 0, 0.3404], ["Ni", "4i", 0.1971, 0, 0.818], ["Sn", "4i", 0.3001, 0, 0.6018], ["Sn", "4i", 0.3622, 0, 0.0457]], "relaxed_in": "r²SCAN", "starting_structure": "a guess, made by putting other elements into a known structure and scaling its cell"}, "ground_state": {"method": "r²SCAN", "program": "our DFT code", "energy_above_hull_meV_per_atom": 44, "magnetic_order": "none"}, "notes_on_the_results": {"notes": ["At Ni, Sn1 and Sn2, a coarser mesh of k-points may change the gradient by up to a quarter, or by 0.04 × 10²¹ V/m² where it is small.", "The remaining notes are on the crystal's structure and ground state.", "The crystal's relaxation began in space group P-1 with 10 atoms in the primitive cell, and ended within 0.03 Å of the higher symmetry of space group C2/m."]}, "run_times": {"this_property": ["Our DFT code, r²SCAN single point with electric field gradients, 2 runs (10 atoms): 23 s (900 k-points) and 42 s (2,080 k-points) on 16 vCPUs (AMD EPYC)."]}}